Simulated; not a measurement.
{"property": "how strain changes a hop's barrier", "host": "bixbyite In2O3", "formula": "In2O3", "defect": "C on a site of O paired with a vacancy of O", "symbol": "C_O–v_O", "method": "Plane-wave PAW DFT, in a supercell of 160 sites with one k-point away from Γ, Gaussian smearing of 0.01 eV and no symmetry, at 0 K and without vibrations, dispersion or spin–orbit coupling. The starts are the lowest form and the highest saddle of the lowest path for long-range travel that a search with elastic bands had found in r²SCAN, without strain and with an older build. That path keeps the vacancy within 4.5 Å of the guest. r²SCAN relaxed the atoms to 0.005 eV/Å without strain, and to 0.01 at each strain of the series. The saddle, to twice those forces, came from a minimum-mode search that tested its curvature and order once but not its ends, and was mostly followed by relaxations across that mode and our own Newton steps along it. HSE06 and PBEsol each moved the atoms again, without strain. Each method has its own lattice and elastic constants, and its cutoff's middle is 570 eV in r²SCAN, 510 eV in HSE06 and 510 eV in PBEsol. Each relaxed cell was searched for lower electronic states. A strained one starts from the unstrained structure and magnetic order, so another form may come lower under strain. Dipoles come from the stress less the perfect supercell's, averaged over the defect's own symmetry.", "known_error": "This kind missed its check against measurements. The main methods missed five measured migration volumes, all small, by 93% of their mean size on average. Only one was in a host with a gap, germanium, where r²SCAN has the right sign but over twice the size. No saddle's anisotropy was checked. A migration volume can depend on the supercell's size, mostly in oxides and Ge. In r²SCAN a larger supercell changed 13 of 77 migration volumes by over 10% and 0.5 Å³, with a median of 19% among those. Ten of them were among the 32 in oxides, and two among the five in Ge.", "definitions": "Strain and stress are positive in tension. The conventional cell's a lies along x and its b in the plane of x and y, and tensors are listed as xx, yy, zz, yz, xz and xy. The elastic dipole is minus the formation energy's slope in the strain, with the atoms' chemical potentials fixed. The relaxation volume is that energy's slope in the pressure, where 1 Å³ is 6.24 meV/GPa. It's the crystal's change of volume at a fixed number of sites. An atom's listed neighbours are only its nearest, and may leave out bonds that are over about a tenth longer. So these volumes and the series leave out the new site that a vacancy's atom may take elsewhere, which its formation volume and enthalpy would include. The barrier is the saddle's energy over the lowest form's, which needn't lie beside it, and leaves out the defect's formation. The migration dipole is the saddle's less the mean over the lowest form's orientations, and a positive migration volume means that pressure raises the barrier. Under biaxial strain the crystal is a film on the named plane with a free face, and under uniaxial stress a bar along the named direction with free sides, both by linear elasticity. Slopes are for the printed orientation under each equivalent plane or direction. The series takes at each sign the one that lowers the energy most, as if the defect could turn, and does so for the form and the saddle separately, so it gives the easiest copy of this hop, which needn't be enough for long-range travel. The barrier's slopes hold only while a strain splits the lowest form's orientations by less than kT.", "notes": ["In the search its energy depended noticeably on the supercell's size.", "Another saddle on the path lay within 0.15 eV of this one, and could become the highest under strain.", "Another path's top lay within 0.15 eV of this saddle, and could come lower under strain.", "This charge needn't be the stable one at a given Fermi level.", "The series changes the barrier by more than the margin at which the search met another form. No such rival was strained, so at the larger strains this needn't be the barrier to travel."], "host_crystal": {"space_group": "Ia-3", "a_b_c_Å": {"r²SCAN": [10.157, 10.157, 10.157], "HSE06": [10.139, 10.139, 10.139], "PBEsol": [10.161, 10.161, 10.161]}, "volume_per_atom_Å3": {"r²SCAN": 13.1, "HSE06": 13.03, "PBEsol": 13.11}, "bulk_modulus_GPa": {"r²SCAN": 169, "HSE06": 171, "PBEsol": 159}, "elastic_constants_in_r²SCAN_GPa": {"C11": 254, "C12": 127, "C44": 65}, "band_gap_eV": {"r²SCAN": 1.67, "HSE06": 2.64, "PBEsol": 1.04}, "gap_under_pressure_meV_per_GPa": {"r²SCAN": 33.7, "HSE06": 37.1, "PBEsol": 33.1}}, "lowest_form": {"charge": 0, "net_spin_μB": 0, "structure_in_r²SCAN": {"point_group_within_0.1_Å": "1", "in_words": "One C has 4 In at 2.12 to 2.21 Å, and lies 0.23 Å from a site of O, which in the perfect crystal has 4 neighbours at a mean 2.19 Å. A site of O, which in the perfect crystal has 4 neighbours at a mean 2.19 Å, is empty, with 4 In at 2.25 to 2.45 Å from its middle.", "nearest_atoms_Å": ["C 0.03 0.23 -1.27", "In 1.47 1.09 0.01", "In -1.22 -1.21 -0.35", "In -1.46 1.34 -2.39", "In 1.35 -1.14 -2.40", "In 1.54 -1.23 2.69", "In -0.88 1.53 2.74"]}, "Bader_charges_and_volumes_in_r²SCAN": "C -1.40 e and 16.4 Å³; the perfect host's In +1.96 e and 12.3 Å³; the perfect host's O -1.30 e and 13.6 Å³", "elastic_dipole_eV": {"r²SCAN": [9.9, 11.3, 6.1, 0.6, 0.5, -0.6], "HSE06": [10.3, 11.8, 6.5, 0.8, 0.7, -0.6], "PBEsol": [8.8, 10.2, 5.6, 0.6, 0.4, -0.4]}, "relaxation_volume_Å3": {"r²SCAN": 8.6, "HSE06": 8.9, "PBEsol": 8.3}}, "saddle": {"charge": 0, "net_spin_μB": 0, "structure_in_r²SCAN": {"point_group_within_0.1_Å": "1", "in_words": "One C has 4 In at 2.13 to 2.19 Å, and lies 0.15 Å from a site of O, which in the perfect crystal has 4 neighbours at a mean 2.19 Å. One O lies between the sites, with 2 In at 2.04 to 2.08 Å and 1 In at 2.39 Å. A site of O, which in the perfect crystal has 4 neighbours at a mean 2.19 Å, is empty, with 1 In at 2.17 Å and 3 In at 2.35 to 2.41 Å from its middle. A site of O, which in the perfect crystal has 4 neighbours at a mean 2.19 Å, is empty, with 4 In at 2.23 to 2.32 Å from its middle. The host's other largest moves are In by 0.40 Å and O by 0.31 Å.", "nearest_atoms_Å": ["O -1.26 0.00 0.55", "C 1.37 0.15 -1.16", "In -2.38 1.70 0.37", "In 0.23 -1.31 -0.10", "In 2.77 1.05 0.16", "In -0.02 1.37 -2.22", "In 2.71 -1.18 -2.27", "In -2.39 -1.32 -2.33", "In 2.86 -1.26 2.89", "In -2.21 -1.05 2.48", "In 0.45 1.49 2.88", "O -3.62 0.21 1.36"]}, "Bader_charges_and_volumes_in_r²SCAN": "C -1.40 e and 16.1 Å³; O -1.31 e and 15.0 Å³", "elastic_dipole_eV": {"r²SCAN": [13.5, 16.9, 2.2, 2.1, -2.2, -2.0], "HSE06": [14.2, 17.7, 2.8, 2.5, -1.9, -1.7], "PBEsol": [12.0, 15.3, 2.0, 2.0, -2.0, -1.7]}, "relaxation_volume_Å3": {"r²SCAN": 10.3, "HSE06": 10.8, "PBEsol": 9.8}}, "hop": {"largest_moves_between_its_ends": "O by (-0.9, -0.1, -2.1) Å", "barrier_eV": {"r²SCAN": 2.01, "HSE06": 2.03, "PBEsol": 1.86}, "migration_dipole_eV": {"r²SCAN": [4.4, 7.8, -6.9, 2.1, -2.2, -2.0], "HSE06": [4.7, 8.2, -6.8, 2.5, -1.9, -1.7], "PBEsol": [3.8, 7.1, -6.2, 2.0, -2.0, -1.7]}, "migration_volume_Å3": {"r²SCAN": 1.7, "HSE06": 1.9, "PBEsol": 1.6}, "slopes_of_the_barrier": {"meV_per_%_of_biaxial_strain": {"(0 0 1)": {"r²SCAN": -191, "HSE06": -195, "PBEsol": -172}, "(0 1 0)": {"r²SCAN": 103, "HSE06": 100, "PBEsol": 95}, "(1 0 0)": {"r²SCAN": 35, "HSE06": 32, "PBEsol": 30}}, "meV_per_%_of_strain_under_uniaxial_stress": {"[1 1 0]": {"r²SCAN": -39, "HSE06": -44, "PBEsol": -35}, "[1 -1 0]": {"r²SCAN": -91, "HSE06": -88, "PBEsol": -80}, "[1 0 -1]": {"r²SCAN": 7, "HSE06": 9, "PBEsol": 5}, "[1 0 1]": {"r²SCAN": 64, "HSE06": 59, "PBEsol": 59}, "[0 1 -1]": {"r²SCAN": 39, "HSE06": 44, "PBEsol": 37}, "[0 1 1]": {"r²SCAN": -15, "HSE06": -23, "PBEsol": -17}}}, "classical_rates_with_an_assumed_prefactor_of_1e13_per_s": {"at_400_°C": {"log10_of_hops_per_s": {"r²SCAN": -2.0, "HSE06": -2.2, "PBEsol": -0.9}, "factor_at_1_GPa_of_pressure": {"r²SCAN": 0.84, "HSE06": 0.81, "PBEsol": 0.84}, "range_of_the_methods_in_decades": 1.3}}}, "agreement_of_the_methods": "Each of the defect's volumes and slopes has 3 methods. Of the 12 that aren't close to zero, they agree on every sign, and their range is a median 14% of the largest size.", "series_in_r²SCAN": {"hydrostatic_pressure": {"volume_change_%": [-1.5, 0.0, 1.5], "pressure_GPa": [2.63, 0.0, -2.44], "lowest_form": {"change_in_formation_energy_meV": [133, 0, -139], "mean_distance_from_C_to_its_4_nearest_In_Å": [2.142, 2.153, 2.164], "mean_distance_from_an_empty_site_of_O_to_its_neighbours_Å": [2.328, 2.349, 2.369]}, "saddle": {"change_in_formation_energy_meV": [158, 0, -167], "mean_distance_from_C_to_its_4_nearest_In_Å": [2.135, 2.146, 2.158], "mean_distance_from_an_empty_site_of_O_to_its_neighbours_less_any_that_has_left_its_site_Å": [2.284, 2.3, 2.318]}, "barrier_eV": [2.034, 2.01, 1.981]}, "biaxial_strain_on_(0 0 1)_unless_another_is_named": {"strain_%": [-2.0, -1.0, 0.0, 1.0, 2.0], "stress_GPa": [-5.35, -2.6, 0.0, 2.47, 4.81], "volume_change_per_unit_strain": 1.0, "lowest_form": {"plane": ["(0 1 0)", "(0 1 0)", null, "(0 0 1)", "(0 0 1)"], "change_in_formation_energy_meV": [56, 38, 0, -159, -334], "mean_distance_from_C_to_its_4_nearest_In_Å": [2.136, 2.144, 2.153, 2.162, 2.172], "mean_distance_from_an_empty_site_of_O_to_its_neighbours_Å": [2.317, 2.333, 2.349, 2.357, 2.364]}, "saddle": {"plane": ["(0 1 0)", "(0 1 0)", null, "(0 0 1)", "(0 0 1)"], "change_in_formation_energy_meV": [-68, -23, 0, -295, -613], "mean_distance_from_C_to_its_4_nearest_In_Å": [2.131, 2.138, 2.146, 2.156, 2.167], "mean_distance_from_an_empty_site_of_O_to_its_neighbours_less_any_that_has_left_its_site_Å": [2.279, 2.29, 2.3, 2.311, 2.321]}, "barrier_eV": [1.885, 1.949, 2.01, 1.874, 1.73]}, "uniaxial_stress_along_[1 1 0]_unless_another_is_named": {"strain_%": [-1.0, 0.0, 1.0], "stress_GPa": [-1.76, 0.0, 1.7], "volume_change_per_unit_strain": 0.34, "lowest_form": {"direction": ["[1 0 -1]", null, "[1 -1 0]"], "change_in_formation_energy_meV": [7, 0, -61], "mean_distance_from_C_to_its_4_nearest_In_Å": [2.151, 2.153, 2.157], "mean_distance_from_an_empty_site_of_O_to_its_neighbours_Å": [2.348, 2.349, 2.35]}, "saddle": {"direction": ["[1 0 1]", null, "[1 -1 0]"], "change_in_formation_energy_meV": [-38, 0, -123], "mean_distance_from_C_to_its_4_nearest_In_Å": [2.143, 2.146, 2.151], "mean_distance_from_an_empty_site_of_O_to_its_neighbours_less_any_that_has_left_its_site_Å": [2.294, 2.3, 2.302]}, "barrier_eV": [1.965, 2.01, 1.948]}}, "run_times": ["r²SCAN relaxation and search for lower states of the perfect supercell, in the DFT code (160 atoms): 91 s on 16 vCPUs (AMD EPYC).", "r²SCAN relaxation and search for lower states, in the DFT code (159 atoms): 205 s on 16 vCPUs (Intel Xeon).", "r²SCAN relaxations and searches for lower states under strain of the perfect supercell, in the DFT code, 6 runs (160 atoms): 141 to 301 s each on 16 vCPUs (AMD EPYC).", "r²SCAN relaxations and searches for lower states under strain, in the DFT code (159 atoms): 628 s on 16 vCPUs (AMD EPYC).", "r²SCAN saddle search and search for lower states, in the DFT code (159 atoms): 1,040 s on 16 vCPUs (Intel Xeon).", "r²SCAN saddle searches and searches for lower states under strain, in the DFT code (159 atoms): 1,435 s on 16 vCPUs (Intel Xeon).", "HSE06 relaxation and search for lower states of the perfect supercell, in the DFT code (160 atoms): 33 s on one H200.", "HSE06 relaxation and search for lower states, in the DFT code (159 atoms): 34 s on one H200.", "HSE06 saddle search and search for lower states, in the DFT code (159 atoms): 29 s on one H200.", "PBEsol relaxation and search for lower states of the perfect supercell, in the DFT code (160 atoms): 94 s on 8 vCPUs (AMD EPYC).", "PBEsol relaxation and search for lower states, in the DFT code (159 atoms): 106 s on 8 vCPUs (AMD EPYC).", "PBEsol saddle search and search for lower states, in the DFT code (159 atoms): 163 s on 8 vCPUs (AMD EPYC)."]}